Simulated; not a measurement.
{"step": "SiH2F* → SiH2* + F*", "face": "MnP-type RhSi(011)", "about": "Part of a network of reactions for the thermal atomic layer deposition of RhSi on itself. The slab was cut from the crystal at rev-vdW-DF2's lattice (a = 5.570, b = 3.107, c = 6.393 Å), and is 7.0 Å thick, with its lowest 50% of atoms held and Si outermost. In rev-vdW-DF2 it had the lowest surface energy of 38 endings of 9 low-index faces that aren't polar, each in its smallest cell, at chemical potentials midway between those of the film's equilibria with its two neighbouring solids. In rev-vdW-DF2's tests of this slab with Cl, CO and an adatom, a finer k-mesh than the energies' moved an energy of adsorption by up to 0.02 eV (1.2%), and more held layers by 0.05 eV (3.8%), where the percentages are of those energies' mean size. The film is taken to be this form of the crystal, though it may grow in another, or be amorphous.", "method": "Plane-wave PAW DFT in our DFT code. rev-vdW-DF2 made the structures and vibrations, from starts that learned potentials proposed, and r²SCAN+rVV10, optB88-vdW and RPBE are single points on those structures. optB88-vdW is close kin to rev-vdW-DF2, so their agreement shows little, and RPBE has no dispersion, so it binds large fragments too weakly. A star marks what is adsorbed. Each fragment is alone in its cell on a clean face, where a film that grows is crowded and rough. Energies are electronic, with no zero-point energy unless they say so. The slab is Rh48Si48, with its lowest 48 atoms held, in a cell of 1.58 nm² by 22.5 Å, with a dipole correction. Its k-mesh is 2×2 shifted for structures and 2×2 shifted for energies, which are extrapolated from a Gaussian smearing of 0.2 eV. Each energy had a search for lower electronic states. rev-vdW-DF2's also tested for a magnet, and the other methods have spin only where it found one. Wavenumbers are with the slab held still, so by the reduced mass the stretch of a bond to one of its atoms is too low, by up to about half where that atom is much the lighter. Reactants and products are each at their lowest found, and apart, from runs that aren't among those timed here. Atoms count as bonded within 1.22 times the sum of their covalent radii plus 0.1 Å, and hollows of different stacking aren't told apart.", "search": "The learned potential PET-MAD began 18 scans and 40 guesses with the bonds half made, and refined the lowest, which it also tried at 24 other places. Another learned potential climbed from 32 copies of the lowest tops. DFT tried 3 of the lowest paths, and a lower one may exist. Moves between sites and conformers are taken to be faster than the step. One calculator jumped between all these structures, which is the likely cause of any warning on its trajectory's energy.", "known_errors": ["Against 15 barriers of small molecules on Ru, Rh, Ir and NiAl, derived from measurements (three are those of functionals that match molecular beams, one of them RPBE), the mean absolute error was 0.41 eV (46% of the mean size) in rev-vdW-DF2, 0.50 (55%) in r²SCAN+rVV10, 0.35 (39%) in optB88-vdW and 0.16 (18%) in RPBE. On average rev-vdW-DF2 put the 7 from the gas 0.56 eV (77%) too low, the 5 splittings on the surface 0.29 eV (31%) too low and the 3 recombinations 0.28 eV (22%) too high. In rev-vdW-DF2, 29 differences between them of over 0.2 eV (0.87 on average) were 58% off, and 86% had the right sign. So rev-vdW-DF2 missed our pass mark (0.2 eV and 25%, with differences under 50% off and 85% right in sign). RPBE met it. Trends between faces are barely tested. No measured case had a halogen, a precursor or a large ligand, or was on Mo or a silicide.", "A random 162 steps were searched again on PET-MAD alone, about three times as hard and from another seed. In rev-vdW-DF2 its top was over 0.1 eV lower (about 14% of a typical barrier) in 24, and that much higher in 11. Only 10 of the lower ones were converged saddles that lead to the products, and those were at most 0.5 eV lower.", "As a test of the program alone, VASP made r²SCAN+rVV10 single points on the same structures for 1099 steps of smaller fragments without spin. Its barriers differed from our DFT code's by a mean 0.004 eV (0.6% of their mean size), and by at most 0.03."], "outcome": "The top is a saddle that was converged on DFT's forces, with a negative curvature along its mode. DFT relaxations from its two sides gave the structures before and after it. Those could stop at 0.05 eV/Å, so either may be a shelf and no true minimum.", "top_above_the_reactants_eV": {"rev-vdW-DF2": 0.21, "r²SCAN+rVV10": 0.24, "optB88-vdW": 0.19, "RPBE": 0.29, "range": "0.10 eV, 43% of their mean size (0.05 eV without RPBE)"}, "reaction_energy_eV": {"rev-vdW-DF2": -0.22, "r²SCAN+rVV10": -0.22, "optB88-vdW": -0.27, "RPBE": -0.22, "range": "0.05 eV, 22% of their mean size (0.05 eV without RPBE)", "signs": "agree"}, "rates": {"about": "By transition-state theory, at kT/h over the highest in free energy of the top and the two sides, with no tunnelling, diffusion or count of equivalent paths. Where two fragments meet, a constant is per site, and is to be multiplied by both coverages. The adsorbate's atoms vibrate harmonically on a rigid slab, with imaginary modes and those under 50 cm⁻¹ raised to that, which understates the entropy of what is loosely bound.", "°C": [200, 300, 400], "forward": {"rev-vdW-DF2_zero_point_change_to_the_top_eV": -0.02, "rev-vdW-DF2_prefactor_over_the_top_at_300_°C_per_s": "3.4e+12", "log10_rate_constant_per_s": {"rev-vdW-DF2": [10.5, 10.9, 11.1], "r²SCAN+rVV10": [10.1, 10.6, 10.9], "optB88-vdW": [10.7, 11.1, 11.3], "RPBE": [9.6, 10.1, 10.5], "range": [1.1, 1.0, 0.8], "range_without_RPBE": [0.6, 0.5, 0.4]}}, "backward": {"rev-vdW-DF2_zero_point_change_to_the_top_eV": -0.01, "rev-vdW-DF2_prefactor_over_the_top_at_300_°C_per_s": "2.3e+12", "log10_rate_constant_per_s": {"rev-vdW-DF2": [7.8, 8.6, 9.2], "r²SCAN+rVV10": [7.5, 8.4, 9.0], "optB88-vdW": [7.6, 8.4, 9.0], "RPBE": [6.9, 7.9, 8.6], "range": [0.9, 0.7, 0.6], "range_without_RPBE": [0.3, 0.2, 0.2]}}}, "in_rev-vdW-DF2": {"apart": {"SiH2F*": "Si to 2 Rh; H to 1 Rh", "F*": "F to 1 Si", "SiH2*": "Si to 2 Rh"}, "along_the_path": {"before": {"eV_against_the_top_on_the_structures_mesh": -0.19, "parting_F1–Si2_Å": 1.64, "bonded": "Si to 2 Rh; H to 1 Rh"}, "top": {"eV_against_the_top_on_the_structures_mesh": 0.0, "parting_F1–Si2_Å": 2.02, "bonded": "F to 1 Si; Si to 2 Rh and 1 Si"}, "after": {"eV_against_the_top_on_the_structures_mesh": -0.46, "parting_F1–Si2_Å": 3.28, "bonded": "F to 1 Si; Si to 2 Rh"}}, "at_the_top": {"bonds_to_the_slab_Å": {"F1–Si(s)": [1.79], "Si2–Rh(s)": [2.34, 2.55], "Si2–Si(s)": [2.87]}, "own_bonds_Å": {"F1–Si2": 2.02, "Si2–H3": 1.5, "Si2–H4": 1.49}, "bader_charge_e": -0.16, "bader_charges_e": {"F1": -0.89, "Si2": 1.98, "H3": -0.61, "H4": -0.64}, "work_function_eV": {"clean": 4.84, "with_it": 4.8}, "d_band_centre_of_the_bonded_atoms_when_clean_eV": -2.06, "largest_move_of_a_slab_atom_Å": 0.15, "wavenumbers_cm-1": "106i 132 148 173 279 403 431 583 733 909 2080 2140", "structure_Å": "F1 0.00 0.00 1.81; Si2 1.94 0.36 1.38; H3 2.23 -0.98 1.99; H4 2.23 1.38 2.43; Si(s) -0.64 0.02 0.14; Rh(s) 1.35 1.18 -0.74; Rh(s) 3.37 -0.72 -0.44"}}, "run_times": ["a search for a fragment's poses with the learned potential PET-MAD (100 atoms): 240 s on 16 vCPUs (Intel Xeon).", "a search for a step's saddles with the learned potential PET-MAD (100 atoms): 635 s on 16 vCPUs (AMD EPYC).", "rev-vdW-DF2 search for a saddle and its ends in our DFT code, with the learned potential PET-MAD choosing the steps (100 atoms): 933 s on 16 vCPUs (AMD EPYC).", "rev-vdW-DF2 relaxation of a slab in our DFT code (96 atoms): 34 s on 16 vCPUs (AMD EPYC).", "rev-vdW-DF2 single point on a slab in our DFT code, with a search for lower electronic states, 3 runs (96 to 100 atoms): 20 to 224 s each on 16 vCPUs (AMD EPYC).", "r²SCAN+rVV10 single point on a slab in our DFT code, with a search for lower electronic states, 2 runs (96 to 100 atoms): 98 to 637 s each on 16 vCPUs (AMD EPYC, Intel Xeon).", "optB88-vdW single point on a slab in our DFT code, with a search for lower electronic states, 2 runs (96 to 100 atoms): 34 to 41 s each on 16 vCPUs (AMD EPYC).", "RPBE single point on a slab in our DFT code, with a search for lower electronic states, 2 runs (96 to 100 atoms): 19 to 23 s each on 16 vCPUs (AMD EPYC).", "searches for saddles and their ends with a learned potential, and not DFT (100 atoms): 18 s on one shared H100.", "rev-vdW-DF2 force constants of an adsorbate by finite differences in our DFT code (100 atoms): 797 s on 16 vCPUs (Intel Xeon)."]}